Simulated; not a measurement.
{"formula": "YCoB4", "space_group": "Pbam", "property": "electric field gradients and quadrupole couplings", "method": {"name": "r²SCAN", "program": "dft", "known_error": "In our tests on 74 crystals, none a known magnet or with a U, 83 quadrupole couplings lay typically 10% from the measured ones, but small ones can be far off, and in four salts with nearly degenerate d orbitals Fe's Mössbauer splittings were mostly 1.6 to 3 times too large."}, "notes": ["The gradients are for atoms at rest. Vzz is the tensor's principal value of largest size. A coupling is the size of eQVzz/h, for the isotope's tabulated quadrupole moment Q (Stone, IAEA, INDC(NDS)-0833, 2021). A site's number counts its element's sites in the structure's order.", "The gradients are those of the magnetic state, whose order, uneven filling of the orbitals or slight distortion can give a site a gradient or an asymmetry that the structure's symmetry forbids. Where it makes a site's atoms differ, the largest is given. An NQR line leaves out the hyperfine field of that order, which would split it.", "The remaining notes are on the crystal's structure and ground state.", "r²SCAN can give a metal moments that are too large, or that the real one lacks, and can choose the wrong order."], "caution": "Some of these results are doubtful; see the notes after them.", "structure": {"cell": {"a": 5.889, "b": 11.409, "c": 3.395}, "sites": [["Y", "4g", 0.1263, 0.1507, 0], ["Co", "4g", 0.1326, 0.4118, 0], ["B", "4h", 0.0233, 0.6902, 0.5], ["B", "4h", 0.1123, 0.5463, 0.5], ["B", "4h", 0.1392, 0.9674, 0.5], ["B", "4h", 0.2182, 0.8162, 0.5]], "relaxed_in": "r²SCAN", "starting_structure": "a calculated one from the Materials Project"}, "values": {"sites": {"Y": {"Vzz_1e21_V_per_m2": -1.41, "asymmetry": 0.07}, "Co": {"Vzz_1e21_V_per_m2": 5.57, "asymmetry": 0.31, "isotope": "59Co", "quadrupole_coupling_size_MHz": 56.6, "highest_NQR_line_MHz": 12.0}, "B1": {"Vzz_1e21_V_per_m2": 0.84, "asymmetry": 0.55, "Vzz_axis": "along c", "isotope": "11B", "quadrupole_coupling_size_MHz": 0.82, "highest_NQR_line_MHz": 0.43}, "B2": {"Vzz_1e21_V_per_m2": 1.22, "asymmetry": 0.1, "Vzz_axis": "along c", "isotope": "11B", "quadrupole_coupling_size_MHz": 1.2, "highest_NQR_line_MHz": 0.599}, "B3": {"Vzz_1e21_V_per_m2": 0.95, "asymmetry": 0.33, "Vzz_axis": "along c", "isotope": "11B", "quadrupole_coupling_size_MHz": 0.932, "highest_NQR_line_MHz": 0.475}, "B4": {"Vzz_1e21_V_per_m2": 0.72, "asymmetry": 0.26, "Vzz_axis": "along c", "isotope": "11B", "quadrupole_coupling_size_MHz": 0.704, "highest_NQR_line_MHz": 0.356}}}, "ground_state": {"method": "r²SCAN", "program": "dft", "energy_above_hull_meV_per_atom": 0, "magnetic_order": "antiferromagnetic"}, "notes_on_the_results": {"notes": ["By Löwdin's projections, B1's p orbital along the axis of Vzz holds 0.86 electrons, and the two across it 0.88 each on average; B2's p orbital along the axis of Vzz holds 0.86 electrons, and the two across it 0.89 each on average; B3's p orbital along the axis of Vzz holds 0.86 electrons, and the two across it 0.88 each on average. These counts move charge from anions to cations, so they compare only between sites with like neighbours, and to about 0.03 electron. In our tests an imbalance of under 0.2 electron followed the gradient poorly.", "At Y and Co, a coarser mesh of k-points may change the gradient by up to a quarter, or by 0.04 × 10²¹ V/m² where it is small."]}, "run_times": {"this_property": ["r²SCAN single point with electric field gradients, 2 runs (48 atoms, spin-polarised): 47 s (120 k-points) and 95 s (240 k-points) on 16 vCPUs (AMD EPYC).", "r²SCAN single point (48 atoms, 180 k-points, spin-polarised): 79 s on 16 vCPUs (AMD EPYC).", "Together these used 59 vCPU-minutes."]}}